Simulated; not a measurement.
{"formula": "LiNb3O8", "space_group": "C2/c", "property": "Seebeck coefficient against doping and temperature", "of": {"carriers": "electrons"}, "method": {"name": "Boltzmann equation at a constant relaxation time, on HSE06's bands with spin–orbit coupling, as our own script fitted them to its levels and r²SCAN's", "program": "The DFT code and BoltzTraP2 26.3.1", "known_error": "In our only tests with gaps over 1 eV in r²SCAN, on three oxides and TiCoSb, whose gaps reach 2.2 eV, it fell short of all 14 measured coefficients, typically by a third."}, "notes": ["BoltzTraP2 interpolated the bands from 175 k-points that symmetry leaves distinct, and misses further points near the edges by about 1 meV.", "Each mass is that of one parabolic band with as many electrons and the same conductivity or Seebeck coefficient.", "The values without an axis are for grains of all orientations side by side. In so low a symmetry the axes are the conductivity's principal ones, which are found anew at each doping and temperature.", "While one sign of carrier conducts, the coefficient depends on how the relaxation time changes with energy, and not on its length. The second set of values has scattering in proportion to the density of states, which in doped crystals missed measurements by more, nearly always falling short, and sometimes had the wrong sign.", "The highest power factor is sought among the dopings of 10¹⁷ to 10²¹ per cm³ that give the coefficient the carriers' own sign, and leave the Fermi level within 0.5 eV of the gap.", "Doping only moves the Fermi level in the static crystal's bands, which is crude at 10²¹ per cm³. Phonon drag and polarons are left out, and whether the crystal can be so doped or so heated isn't calculated.", "The remaining notes are on the crystal's structure and ground state.", "In a wide-gap oxide of Ti, V, Nb, Ta, Mo or W, the gap in r²SCAN is typically 0 to 15% below the measured edge of absorption, by our tests."], "values": {"net_doping_per_cm3": [1e+18, 1e+19, 1e+20, 1e+21], "seebeck_coefficient_microvolt_per_K": {"300 K": [-613, -415, -223, -67], "600 K": [-693, -495, -298, -114], "900 K": [-734, -536, -338, -145]}, "seebeck_coefficient_with_scattering_by_density_of_states_microvolt_per_K": {"300 K": [-561, -364, -177, -38], "600 K": [-645, -446, -251, -71], "900 K": [-688, -490, -292, -101]}, "seebeck_coefficient_by_axis_microvolt_per_K": {"best conducting": {"300 K": [-612, -414, -222, -67], "600 K": [-692, -494, -297, -111], "900 K": [-731, -532, -334, -141]}, "second": {"300 K": [-614, -417, -225, -72], "600 K": [-698, -500, -303, -119], "900 K": [-737, -538, -340, -146]}, "third": {"300 K": [-613, -415, -222, -59], "600 K": [-691, -492, -296, -114], "900 K": [-739, -541, -343, -156]}}, "conductivity_over_relaxation_time_1e18_per_ohm_m_s": {"300 K": [0.019, 0.19, 1.8, 16], "600 K": [0.017, 0.17, 1.6, 14], "900 K": [0.014, 0.14, 1.4, 12]}, "conductivity_over_relaxation_time_by_axis_1e18_per_ohm_m_s": {"best conducting": {"300 K": [0.03, 0.3, 2.9, 26], "600 K": [0.026, 0.26, 2.6, 22], "900 K": [0.022, 0.22, 2.1, 18]}, "second": {"300 K": [0.014, 0.14, 1.4, 13], "600 K": [0.013, 0.13, 1.2, 11], "900 K": [0.011, 0.11, 1.0, 9.2]}, "third": {"300 K": [0.012, 0.12, 1.2, 11], "600 K": [0.011, 0.11, 1.1, 9.0], "900 K": [0.0091, 0.09, 0.89, 7.7]}}, "fermi_level_above_the_conduction_band_bottom_eV": {"300 K": [-0.12, -0.06, 0.01, 0.13], "600 K": [-0.3, -0.18, -0.05, 0.11], "900 K": [-0.5, -0.32, -0.14, 0.08]}, "conductivity_mass_in_electron_masses": {"300 K": [1.5, 1.5, 1.5, 1.7], "600 K": [1.7, 1.7, 1.7, 2.0], "900 K": [2.0, 2.1, 2.1, 2.4]}, "seebeck_mass_in_electron_masses": {"300 K": [2.5, 2.5, 2.5, 2.3], "600 K": [2.4, 2.4, 2.3, 2.1], "900 K": [2.1, 2.1, 2.1, 1.9]}, "highest_power_factor_over_relaxation_time_1e10_W_per_m_K2_s": {"300 K": 11, "600 K": 21, "900 K": 26}, "doping_at_that_power_factor_per_cm3": {"300 K": 3e+20, "600 K": 5e+20, "900 K": 6e+20}, "seebeck_coefficient_at_that_power_factor_microvolt_per_K": {"300 K": -145, "600 K": -169, "900 K": -183}, "gap_of_these_bands_eV": 4.37}, "structure": {"cell": {"a": 9.47, "b": 11.601, "c": 5.021, "beta": 90.96}, "sites": [["Li", "4e", 0, 0.1607, 0.25], ["Nb", "4e", 0, 0.6622, 0.25], ["Nb", "8f", 0.237, 0.0908, 0.7494], ["O", "8f", 0.1154, 0.197, 0.6016], ["O", "8f", 0.1182, 0.3202, 0.074], ["O", "8f", 0.1311, 0.4363, 0.5779], ["O", "8f", 0.1469, 0.0493, 0.0656]], "relaxed_in": "r²SCAN", "starting_structure": "a guess, made by putting other elements into another crystal's structure, and relaxing or resizing it with learned potentials"}, "ground_state": {"method": "r²SCAN", "program": "dft", "energy_above_hull_meV_per_atom": 0, "magnetic_order": "none"}, "notes_on_the_results": {"notes": ["The bands are r²SCAN's, corrected by a fit to HSE06's own levels at 39 k-points. Near the edges the fit misses a point that is left out of it by about 4 meV, on average.", "The bands have a gap of 4.37 eV, against a gap of 3.38 eV in r²SCAN with spin–orbit coupling.", "Within 0.3 eV of their bottom, the conduction bands have minima at a point near k = (0.08, 0, −0.25) (2 valleys) and at Γ (one valley, 0.21 eV higher). Here k is in the reciprocal axes of the conventional cell. Valleys with a barrier of under 15 meV between them count as one."]}, "run_times": {"this_property": ["r²SCAN+SOC single point with band energies, 5 runs (24 atoms, 36 k-points): from 16 s (bands at 9 k-points) to 55 s (bands at 75 k-points) on 16 vCPUs (AMD EPYC), summing to 2.9 min.", "Gaussian-process model of a hybrid's correction to the bands, 3 runs: 1 to 2 s each on 4 vCPUs (AMD EPYC), summing to 5 s.", "HSE06+SOC single point with band energies, 3 runs (24 atoms, 16 k-points, light settings): from 78 s (bands at 9 k-points) to 81 s (bands at 12 k-points) on 32 vCPUs (AMD EPYC), summing to 4.0 min.", "BoltzTraP2, band interpolation and Boltzmann transport (24 atoms, 22 bands, 175 irreducible k-points): 6 s on 4 vCPUs (AMD EPYC).", "BoltzTraP2, band interpolation and search for valleys (24 atoms, 22 bands, 175 irreducible k-points): 2 s on 4 vCPUs (AMD EPYC).", "Together these used 2.9 vCPU-hours."]}}